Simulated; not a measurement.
{"formula": "Cu3O2(SO4)", "space_group": "P2_1", "property": "effective masses", "method": {"name": "r²SCAN without spin–orbit coupling or phonons, as the bare bands' conductivity masses, averaged over each edge's carriers at 300 K", "program": "The DFT code and BoltzTraP2 26.3.1"}, "notes": ["A carrier's mass is the harmonic mean over directions.", "The distance to the next band is the least at one k-point, among the states within 0.1 eV of the edge.", "The moments are held in their order, which a real crystal may have lost at 300 K. Another order, even of nearly the same energy, can halve or double a heavy mass.", "Values are capped at 50 mₑ. A heavier mass is only rough, and the interpolation's noise can make it far too light.", "The remaining notes are on the crystal's structure and ground state.", "r²SCAN can choose the wrong magnetic order, or give one to a crystal that really has none."], "caution": "Some of these results are doubtful; see the notes after them.", "structure": {"cell": {"a": 6.176, "b": 5.161, "c": 7.15, "beta": 102.73}, "sites": [["Cu", "2a", 0.0425, 0, 0.4723], ["Cu", "2a", 0.1268, 0.0417, 0.8582], ["Cu", "2a", 0.3957, 0.5158, 0.7005], ["S", "2a", 0.3438, 0.4863, 0.1595], ["O", "2a", 0.1238, 0.3936, 0.037], ["O", "2a", 0.1394, 0.7564, 0.6774], ["O", "2a", 0.1775, 0.2576, 0.6535], ["O", "2a", 0.3141, 0.7451, 0.2386], ["O", "2a", 0.4082, 0.3002, 0.3216], ["O", "2a", 0.4954, 0.9884, 0.9627]], "relaxed_in": "r²SCAN", "starting_structure": "a calculated one from the Alexandria database"}, "values": {"electron_mass_mₑ": 3.2, "electron_masses_by_direction_mₑ": {"along b": 1.1, "at 17° from the normal to the ab plane": "over 50", "at 17° from a": "over 50"}, "electron_density_of_states_mass_mₑ": 9.4, "effective_density_of_conduction_states_at_300_K_per_cm3": 7.2e+20, "distance_to_the_next_conduction_band_of_its_spin_eV": 0.0, "hole_mass_mₑ": 24, "hole_masses_by_direction_mₑ": {"along b": 10, "at 10° from [101]": "over 50", "along [10−1]": "over 50"}, "hole_density_of_states_mass_mₑ": 21, "effective_density_of_valence_states_at_300_K_per_cm3": 2.5e+21, "distance_to_the_next_valence_band_of_its_spin_eV": 0.0}, "ground_state": {"method": "r²SCAN", "program": "dft", "energy_above_hull_meV_per_atom": 79, "magnetic_order": "antiferromagnetic"}, "notes_on_the_results": {"notes": ["Electrons: 1.08 mₑ along b, 68 at 17° from the normal to the ab plane and 120 at 17° from a, with a harmonic mean of 3.16. Their density-of-states mass, with all bands and valleys, is 9.38 mₑ. At the edge's own wavevector, the next band of its spin lies 0.08 eV higher. Among the states within 0.1 eV of the edge, that vertical distance falls to zero.", "Holes: 10.2 mₑ along b, 55 at 10° from [101] and 92 along [10−1], with a harmonic mean of 23.7. Their density-of-states mass, with all bands and valleys, is 21.3 mₑ. At the edge's own wavevector, the next band of its spin lies 0.04 eV lower. Among the states within 0.1 eV of the edge, that vertical distance falls to zero.", "The gap of these bands, 0.56 eV, is well under HSE06's, 2.50, but HSE06 can overstate the gaps of such compounds, so either may be the nearer.", "The magnetic cell is twice as large as the crystal's primitive cell. That folds the bands, so the next band can be the same one, brought from another wavevector.", "The remaining notes are on the crystal's structure and ground state.", "The crystal's relaxation began in space group Cmc2_1 with 20 atoms in the primitive cell, and didn't keep that symmetry.", "Without a U, the gap in r²SCAN of a compound with moments on an open d shell can be several times too narrow."], "on_the_method": {"known_error": "We have no test on magnets or on bands as narrow as its electrons' and holes', whose masses depend strongly on the functional, and whose real carriers often hop as small polarons."}}, "run_times": {"this_property": ["r²SCAN single point with band energies, 10 runs (40 atoms, 96 k-points, spin-polarised): from 2.0 min (bands at 2 k-points) to 6.0 min (bands at 160 k-points) on 16 vCPUs (AMD EPYC), summing to 45 min.", "BoltzTraP2, band interpolation and Boltzmann transport (40 atoms, 16 bands, 631 irreducible k-points): 21 s on 4 vCPUs (AMD EPYC).", "Together these used 12 vCPU-hours."]}}